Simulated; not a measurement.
{"formula": "CaNi5P3", "space_group": "Cmcm", "property": "Bader charges", "method": {"name": "r²SCAN, with Bader's analysis of the density", "program": "our DFT code", "known_error": "In our tests on over 100 crystals, our DFT code's and VASP's mean charges of an element differed by 0.01 e in the median, and by about 0.3 e at most, in perchlorates, where our DFT code's match a calculation with all the electrons."}, "notes": ["Sites are numbered by element in the order of the structure's list, and are given only where an element's atoms differ by 0.05 e or more.", "A Bader charge is not an oxidation state: in a salt it's usually smaller, and in an alloy it also counts how the atoms share the space.", "Our own script averages the atoms' charges, and gives any maximum of the density on a bond between two like atoms of a non-metal or metalloid to those atoms.", "Electrons between the atoms, as in an electride, count as an atom's unless the density has a maximum there."], "structure": {"cell": {"a": 3.538, "b": 11.588, "c": 11.409}, "sites": [["Ca", "4c", 0, 0.1602, 0.25], ["Ni", "4a", 0, 0, 0], ["Ni", "8f", 0, 0.1988, 0.5705], ["Ni", "8f", 0, 0.4513, 0.1449], ["P", "4c", 0, 0.8833, 0.25], ["P", "8f", 0, 0.3811, 0.5404]], "relaxed_in": "r²SCAN", "starting_structure": "a calculated one from the Alexandria database"}, "values": {"mean_charges_e": {"Ca": 1.43, "Ni": 0.08, "P": -0.61}, "charges_of_unlike_sites_e": {"Ni1": 0.11, "Ni2": 0.08, "Ni3": 0.05}, "mean_basin_volumes_Å3": {"Ca": 13.0, "Ni": 11.2, "P": 15.9}}, "ground_state": {"method": "r²SCAN", "program": "our DFT code", "energy_above_hull_meV_per_atom": 0, "magnetic_order": "none"}, "run_times": {"this_property": ["Our DFT code, r²SCAN single point with Bader charges (18 atoms, 450 k-points): 34 s on 16 vCPUs (AMD EPYC)."]}}